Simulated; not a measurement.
{"formula": "WMo3S8", "space_group": "P-6m2", "property": "band gap", "method": {"name": "HSE06, without phonons or spin–orbit coupling, but for the values that name the coupling", "program": "dft", "known_error": "In our tests on 150 semiconductors to which it gave 1 to 4 eV, HSE06 missed the measured gap by 0.3 eV on average, and was up to about 1 eV too narrow in ionic ones."}, "notes": ["The change that spin–orbit coupling makes to the gap is from HSE06 made self-consistent with it."], "values": {"band_gap_eV": 1.4, "gap_type": "indirect", "valence_top_at": "Γ", "conduction_bottom_at": "K", "least_direct_gap_eV": 1.92, "least_direct_gap_at": "K", "band_gap_with_spin_orbit_eV": 1.37, "least_direct_gap_with_spin_orbit_eV": 1.65}, "structure": {"cell": {"a": 3.172, "c": 24.897}, "sites": [["W", "1a", 0, 0, 0], ["Mo", "1b", 0, 0, 0.5], ["Mo", "2h", "1/3", "2/3", 0.2503], ["S", "2g", 0, 0, 0.1878], ["S", "2g", 0, 0, 0.3128], ["S", "2h", "1/3", "2/3", 0.0627], ["S", "2h", "1/3", "2/3", 0.4375]], "relaxed_in": "r²SCAN+rVV10", "starting_structure": "a calculated one from the Alexandria database"}, "ground_state": {"method": "r²SCAN+rVV10", "program": "dft", "energy_above_hull_meV_per_atom": 0, "band_gap_eV": 1.0, "band_gap_with_spin_orbit_eV": 0.98, "magnetic_order": "none"}, "notes_on_the_results": {"notes": ["The remaining notes are on the crystal's structure and ground state.", "The crystal's relaxation began in space group P3m1 with 12 atoms in the primitive cell, and ended within 0.03 Å of the higher symmetry of space group P-6m2."]}, "run_times": {"this_property": ["HSE06 single point with band energies, 2 runs (12 atoms, bands at 1 k-point): 18 s (27 k-points) and 74 s (162 k-points) on 16 vCPUs (AMD EPYC).", "HSE06+SOC single point with band energies (12 atoms, 27 k-points, bands at 1 k-point): 1.8 min on 16 vCPUs (AMD EPYC).", "Together these used 53 vCPU-minutes."]}}